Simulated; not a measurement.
{"formula": "KH3Se2O8", "space_group": "P2_1/c", "property": "electric field gradients and quadrupole couplings", "method": {"name": "r²SCAN", "program": "dft", "known_error": "In our tests on 74 crystals, 83 quadrupole couplings of various elements lay typically 10% from the measured ones, and within 25% four times in five, though small ones can be far off."}, "notes": ["The gradients are for atoms at rest. Vzz is the tensor's principal value of largest size. A coupling is the size of eQVzz/h, for the isotope's tabulated quadrupole moment Q (Stone, IAEA, INDC(NDS)-0833, 2021). A site's number counts its element's sites in the structure's order.", "Our tests had no ²H. Where water or a CH₃, NH₃ or NH₄ group turns, a measured coupling is an average, and can be far smaller.", "The remaining notes are on the crystal's structure and ground state.", "The gap in r²SCAN is typically 20 to 30% too narrow, by our tests."], "caution": "Some of these results are doubtful; see the notes after them.", "values": {"sites": {"K": {"Vzz_1e21_V_per_m2": -1.58, "asymmetry": 0.06, "Vzz_axis": "at 20° to its shortest bond (to O)", "isotope": "39K", "quadrupole_coupling_size_MHz": 2.3, "highest_NQR_line_MHz": 1.15}, "H1": {"Vzz_1e21_V_per_m2": 2.92, "asymmetry": 0.16, "isotope": "2H", "quadrupole_coupling_size_MHz": 0.202, "highest_NQR_line_MHz": 0.159}, "H2": {"Vzz_1e21_V_per_m2": 2.16, "asymmetry": 0.2, "isotope": "2H", "quadrupole_coupling_size_MHz": 0.149, "highest_NQR_line_MHz": 0.12}, "H3": {"Vzz_1e21_V_per_m2": 1.74, "asymmetry": 0.22, "isotope": "2H", "quadrupole_coupling_size_MHz": 0.121, "highest_NQR_line_MHz": 0.097}, "Se1": {"Vzz_1e21_V_per_m2": 10.0, "asymmetry": 0.27}, "Se2": {"Vzz_1e21_V_per_m2": -9.74, "asymmetry": 0.76}, "O1": {"Vzz_1e21_V_per_m2": 17.6, "asymmetry": 0.16, "isotope": "17O", "quadrupole_coupling_size_MHz": 10.9, "highest_NQR_line_MHz": 3.26}, "O2": {"Vzz_1e21_V_per_m2": 18.0, "asymmetry": 0.07, "isotope": "17O", "quadrupole_coupling_size_MHz": 11.2, "highest_NQR_line_MHz": 3.35}, "O3": {"Vzz_1e21_V_per_m2": 17.4, "asymmetry": 0.23, "isotope": "17O", "quadrupole_coupling_size_MHz": 10.8, "highest_NQR_line_MHz": 3.21}, "O4": {"Vzz_1e21_V_per_m2": -15.2, "asymmetry": 0.96, "isotope": "17O", "quadrupole_coupling_size_MHz": 9.39, "highest_NQR_line_MHz": 2.5}, "O5": {"Vzz_1e21_V_per_m2": 18.0, "asymmetry": 0.13, "isotope": "17O", "quadrupole_coupling_size_MHz": 11.2, "highest_NQR_line_MHz": 3.34}, "O6": {"Vzz_1e21_V_per_m2": 18.7, "asymmetry": 0.08, "isotope": "17O", "quadrupole_coupling_size_MHz": 11.6, "highest_NQR_line_MHz": 3.48}, "O7": {"Vzz_1e21_V_per_m2": 15.7, "asymmetry": 0.84, "isotope": "17O", "quadrupole_coupling_size_MHz": 9.72, "highest_NQR_line_MHz": 2.64}, "O8": {"Vzz_1e21_V_per_m2": 15.9, "asymmetry": 0.79, "isotope": "17O", "quadrupole_coupling_size_MHz": 9.82, "highest_NQR_line_MHz": 2.69}}}, "structure": {"cell": {"a": 7.87, "b": 11.998, "c": 8.688, "beta": 111.07}, "sites": [["K", "4e", 0.1343, 0.2473, 0.0471], ["H", "4e", 0.2288, 0.5744, 0.4996], ["H", "4e", 0.2602, 0.6254, 0.8465], ["H", "4e", 0.3504, 0.571, 0.2029], ["Se", "4e", 0.0564, 0.4996, 0.2549], ["Se", "4e", 0.4315, 0.7163, 0.0763], ["O", "4e", 0.0485, 0.62, 0.7645], ["O", "4e", 0.0697, 0.1095, 0.278], ["O", "4e", 0.192, 0.0041, 0.649], ["O", "4e", 0.1933, 0.4964, 0.4625], ["O", "4e", 0.2497, 0.7098, 0.5442], ["O", "4e", 0.3782, 0.2206, 0.8802], ["O", "4e", 0.3975, 0.6345, 0.9066], ["O", "4e", 0.46, 0.626, 0.2347]], "relaxed_in": "r²SCAN", "starting_structure": "a measured one from the Crystallography Open Database"}, "ground_state": {"method": "r²SCAN", "program": "dft", "energy_above_hull_meV_per_atom": 2, "magnetic_order": "none"}, "notes_on_the_results": {"notes": ["Among the atoms of K, Vzz lies along 2 different directions.", "Where the asymmetry is near 1, Vzz's sign and axis say little."]}, "run_times": {"this_property": ["r²SCAN single point with electric field gradients (56 atoms, 48 k-points): 22 s on 16 vCPUs (AMD EPYC)."]}}